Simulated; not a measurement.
{"formula": "Ba4ZrTi3O12", "space_group": "I4mm", "property": "band gap's change with temperature", "method": {"name": "the non-adiabatic theory of Allen, Heine and Cardona, with r²SCAN's electrons and harmonic phonons from displaced atoms in a supercell", "program": "VASP 6.6.1, with our DFT code for the Born charges and the electronic permittivity; phonopy 4.13.0 to test the phonons; and our own scripts for the force constants", "known_error": "In our tests on tetrahedral group IV, III–V and II–VI semiconductors, 12 slopes near 300 K were typically 12% off measurement, mostly too gentle, and 15 zero-point shifts 40% off (most against the values in Miglio et al., arXiv:2011.12765), mostly too large in size, but other crystals may err far more: in LiH the method missed nearly all of the gap's measured fall from 0 to 300 K."}, "notes": ["The remaining notes are on the crystal's structure and ground state.", "The gap in r²SCAN is typically 20 to 30% too narrow, by our tests."], "structure": {"cell": {"a": 8.073, "c": 8.209}, "sites": [["Ba", "8c", 0.2493, 0.2493, 0], ["Zr", "2a", 0, 0, 0.2525], ["Ti", "2a", 0, 0, 0.7505], ["Ti", "4b", 0, 0.5, 0.2376], ["O", "2a", 0, 0, -0.0004], ["O", "2a", 0, 0, 0.5147], ["O", "4b", 0, 0.5, 0.0163], ["O", "8d", 0.2496, 0, 0.7561], ["O", "8d", 0.2585, 0, 0.2594]], "relaxed_in": "r²SCAN", "starting_structure": "an ordered model of a disordered alloy, made by putting other elements into a structure from the Materials Project or the Crystallography Open Database and relaxing it with the learned potential PET-OMat"}, "values": {"slope_at_300_K_meV_per_K": null, "zero_point_shift_meV": null, "shift_at_300_K_meV": null}, "ground_state": {"method": "r²SCAN", "program": "our DFT code", "energy_above_hull_meV_per_atom": 7, "band_gap_eV": 2.47, "magnetic_order": "none"}, "notes_on_the_results": {"notes": ["No shift is given. In r²SCAN it has an imaginary phonon, of 25i meV, away from Γ, so there are no harmonic vibrations to average over. That phonon's wave vector is (0, 0, 1), in the reciprocal axes of the cell that is given. Anharmonicity, which is left out, may still hold a warm crystal in this structure."]}, "run_times": {"this_property": ["Our DFT code, r²SCAN single point (20 atoms, 4×4×4 k-mesh): 14 s on 4 vCPUs (AMD EPYC).", "Our DFT code, r²SCAN DFPT permittivity and Born charges with their ground state (20 atoms, 4×4×4 k-mesh, 4×4×4 k-mesh for the density and further k-points of its own for the field's response): 14 s on 16 vCPUs (AMD EPYC).", "The learned potential PET-OMAD, relaxation, and quasi-harmonic phonons in supercells (20-atom unit cell): 3.2 min on 4 vCPUs (AMD EPYC).", "The learned potential PET-MAD, relaxation, and quasi-harmonic phonons in supercells (20-atom unit cell): 7.1 min on 4 vCPUs (AMD EPYC)."]}}